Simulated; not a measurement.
{"formula": "Hg3UF6", "space_group": "P-31m", "property": "optical response and colour of a metal", "method": {"name": "r²SCAN+rVV10", "program": "dft", "known_error": "In our tests on 21 metals, its reflectance near 633 nm missed the measured one by 4 percentage points in the median, but by 19 to 28 in copper, TiN and AuAl₂, and in an earlier test by 38 in VN."}, "notes": ["The spectrum is that of independent particles, without local fields or spin–orbit coupling. The free electrons' damping isn't calculated, but taken as 0.1 eV. The transitions between bands are smeared by 0.1 eV, and their lifetimes, which would smooth peaks and dips, are left out.", "The lowest plasmon is taken as the first energy at which ε₁ rises through zero with an ε₂ under 2, or under 5 if that zero is sharp. The strongest peak of energy loss can lie far higher.", "The remaining notes are on the crystal's structure and ground state.", "A partly filled 5f shell has several states in r²SCAN, and a calculation can end in one that is up to 0.1 eV per atom above the lowest, with another gap and another ranking of the magnetic orders. In our tests against measurement, r²SCAN bound uranium's fluorides and chlorides too strongly, by 0.06 to 0.24 eV per atom, and most at its highest valences.", "The ground state's moments on uranium are the spins alone, without the orbital moments that spin–orbit coupling brings. The real moments on uranium, and their order, may be quite different, or they may vanish.", "r²SCAN+rVV10 can give a metal moments that are too large, or that the real one lacks, and can choose the wrong order."], "caution": "The crystal's structure or ground state is in some doubt; see the notes after the results.", "structure": {"cell": {"a": 5.052, "c": 7.679}, "sites": [["Hg", "1a", 0, 0, 0], ["Hg", "2c", "1/3", "2/3", 0], ["U", "1b", 0, 0, 0.5], ["F", "6k", 0.3273, 0, 0.3354]], "relaxed_in": "r²SCAN+rVV10", "starting_structure": "a calculated one, made by putting other elements into a structure from the Materials Project or the Crystallography Open Database and relaxing it with the learned potential PET-OMat"}, "values": {"unscreened_plasma_energy_of_free_electrons_eV": 5.62, "least_unscreened_plasma_energy_over_polarisations_eV": 0.04, "polarisation_of_plasmon_and_onset": "across c", "lowest_plasmon_eV": 3.83, "interband_onset_eV": null, "width_of_clear_window_above_plasmon_eV": 1.61, "reflectance_percent": {"450 nm": 60, "550 nm": 63, "633 nm": 65, "650 nm": 65}, "permittivity_at_633_nm": {"ε1": -5.2, "ε2": 1.1}, "interband_ε2": {"0.5 eV": 0.36, "0.75 eV": 0.14, "1 eV": 0.28, "1.25 eV": 1.1, "1.5 eV": 1.2, "2 eV": 0.65, "3 eV": 0.33, "5 eV": 0.54}, "plasmonic_quality_−ε1/ε2_at_633_nm": 4.7, "colour_CIELAB": {"L*": 84, "a*": 0, "b*": 3, "C*": 3}, "sunlight_absorbed_by_an_opaque_piece_percent": 36, "daylight_through_a_10_nm_film_percent": 73, "width_of_hyperbolic_range_eV": 3.3, "absorption_of_a_small_sphere_in_water_um2_per_um3": {"400 to 700 nm": 76, "700 to 1350 nm": 1.3}, "mean_interband_ε2_from_800_to_2500_nm": 0.62}, "ground_state": {"method": "r²SCAN+rVV10", "program": "dft", "energy_above_hull_meV_per_atom": 0, "magnetic_order": "ferromagnetic", "kind_of_order_is_decided_in_this_method": false}, "notes_on_the_results": {"notes": ["A reflectance is a flat surface's at normal incidence, and the colour is that of its mirror reflection in daylight. They and ε are means over polarisations. The film is free-standing, and the sunlight is AM1.5G. The sphere is far smaller than the wavelength, and a value for a range is a mean over photon energy.", "The crystal is so anisotropic that the film is calculated from the whole tensor of ε, and not from its mean. The film's value is the daylight that passes through flat grains which are much wider than the wavelength, averaged over all their orientations, for unpolarised light that falls face on. A single crystal 10 nm thick would pass 43 to 85%, depending on its orientation. A film whose grains are far smaller than its thickness would pass 68%, by Bruggeman's effective medium. We haven't tested either model of the grains against a measured film, and grains of a size between them can give a value outside both.", "The free electrons' plasma energy is 5.62 eV (6.9 across c and 0.0 along c). The plasmon is given for light polarised across c, where the crystal conducts best. With the transitions between bands, the lowest plasmon lies at 3.83 eV, where that polarisation's ε₁ rises through zero and ε₂, with the free electrons' part, is 0.52. By axis, the lowest plasmons are: 3.83 eV across c and none under 8 eV along c.", "Up to 8 eV, the mean ε₂ of the transitions between bands has local peaks of 1.4 at 1.4 eV, 2.7 at 5.9 eV and 3.4 at 7.0 eV. For light polarised across c, the ε₂ of the transitions between bands is already over 1 at 0.3 eV, the lowest energy that is looked at, so no onset is given. But it falls under 1 higher up. Counting only energies below 5 eV, it stays there longest from 1.89 eV, and that stretch ends at 5.44 eV. It stays under 1 from the plasmon up to 5.44 eV, which is a clear window of 1.61 eV.", "At 633 nm, by axis, ε is −9.8 + 1.5i across c and 3.9 + 0.26i along c. Depending on the polarisation, it reflects 91% across c and 11% along c, a contrast of 81 points by the unrounded values.", "Between 0.5 and 5 eV, a small sphere of it in water absorbs with its most prominent peak at 2.74 eV, where its cross-section for each volume is 288 μm² per μm³ and ε is −3.5 + 0.68i for the polarisation that absorbs most. The sphere's plasmon needs ε₁ near −3.5 and a small ε₂.", "From 0.3 eV, the lowest energy that is looked at, to 3.60 eV the crystal is hyperbolic: ε₁ is negative for one polarisation and positive for another, and in both larger in size than ε₂. The loss matters least at 1.01 eV, where ε is −42 + 5.0i across c and 3.9 + 0.04i along c. Its upper end is set by the negative ε₁, and just beyond it ε is −0.50 + 0.50i across c.", "These are the figures of the magnetic order that is given, and can change much with that order. The plasma energy and colour can be far off if the moments are false. Correlation, which makes the electrons of a narrow f band heavier, is left out, so the real plasma energies are probably lower. Local fields would change ε most for light polarised perpendicular to its layers. r²SCAN+rVV10 misplaces the f levels of uranium, so the transitions from or to them are unreliable.", "The remaining notes are on the crystal's structure and ground state.", "The magnetic order is undecided, since the lowest states are too close to rank with confidence.", "r²SCAN puts the filled 5f levels of uranium too high and the empty ones too low, which can close a gap, and then makes its magnetic order unreliable. Such salts are usually insulators, so the real crystal may well have a gap."]}, "run_times": {"this_property": ["r²SCAN+rVV10 single point with independent-particle optics (10 atoms, 648 k-points, 63 empty bands, k·p interpolation between the k-points, spin-polarised): 56 min on 16 vCPUs (Intel Xeon)."]}}